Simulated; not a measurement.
{"formula": "ZnMoN2", "space_group": "P6_3/mmc", "property": "spin–orbit splittings at the band edges", "method": {"name": "r²SCAN with spin–orbit coupling", "program": "dft", "known_error": "In our tests on 11 semiconductors with no atom heavier than tellurium, r²SCAN's split-off energies were typically 5% under the measured ones (in Carrier and Wei, arXiv:cond-mat/0403409), while its gaps are usually too narrow, and its spin splittings have had only one test against measurement (Sakano et al., arXiv:1205.3005)."}, "notes": ["The bands, and so the gap, were made self-consistent with spin–orbit coupling, with no atom moved.", "The crystal has an inversion, which with time reversal keeps every level twofold, so no band's spins are split.", "Coordinates of k are in the reciprocal axes of the conventional cell."], "caution": "The crystal's structure or ground state is in some doubt; see the notes after the results.", "structure": {"cell": {"a": 2.905, "c": 10.694}, "sites": [["Zn", "2a", 0, 0, 0], ["Mo", "2c", "1/3", "2/3", 0.25], ["N", "4f", "1/3", "2/3", 0.6294]], "relaxed_in": "r²SCAN", "starting_structure": "a calculated one from the Open Quantum Materials Database"}, "values": {"r²SCAN_gap_without_the_coupling_eV": 0.48, "r²SCAN_gap_with_the_coupling_eV": 0.48, "valence_top_at": "Γ", "conduction_bottom_at": "near k = (0.15, 0.15, 0)", "valence_spin_splitting_meV": 0, "valence_spin_splitting_coefficient_α_eV_Å": 0, "conduction_spin_splitting_meV": 0, "conduction_spin_splitting_coefficient_α_eV_Å": 0}, "ground_state": {"method": "r²SCAN", "program": "dft", "energy_above_hull_meV_per_atom": 22, "magnetic_order": "none"}, "notes_on_the_results": {"notes": ["Without the coupling, neither edge is a threefold level that lies clear of the other bands, so no split-off energy is given.", "The remaining notes are on the crystal's structure and ground state.", "Another structure of this formula, one from the Materials Project in space group P6_3mc, lies 15 meV per atom below the crystal.", "In r²SCAN, a gap as narrow as this crystal's is often half the real one, or less."]}, "run_times": {"this_property": ["r²SCAN+SOC single point with band energies (8 atoms, 243 k-points, with a search for the band edges over many further k-points): 6 s on 16 vCPUs (AMD EPYC)."]}}